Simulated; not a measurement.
{"formula": "InN", "crystal": "InN", "space_group": "P6_3mc", "property": "how much a point defect lowers the lattice thermal conductivity", "of": {"defect": "a vacancy on N's site", "site": "2b (0.3333, 0.6667, 0.3772)", "charge": 1, "unpaired_electrons": 0, "masses_amu": {"N": 14.0}, "1e20_per_cm3_as_percent_of_the_atoms": 0.16}, "series": ["Defects on N's site in InN, at a charge of +1, as scatterers of heat", "A vacancy on N's site in InN, at each charge, as a scatterer of heat", "A vacancy on N's site in different crystals, at a charge of +1, as a scatterer of heat"], "method": {"programs": "VASP 6.6.1 for the forces, phono3py 4.13 for three-phonon scattering and the Boltzmann equation, FourPhonon 1.3 for four-phonon scattering, and our own scripts for the sum over the three lowest branches, isotope scattering (by Tamura's formula), relaxations, force constants and T-matrix", "steps": ["The defect was relaxed in r²SCAN from only 3 starting structures, which ended within 0.01 eV of each other, and the lowest was kept, so a lower structure may have been missed. Its charge and spin were chosen to give a closed shell, and we haven't checked that this charge is the stable one at any Fermi level.", "It was relaxed in r²SCAN in supercells of 72 and 192 sites, and from r²SCAN's structure in HSE06 and in PBEsol in 72, each at that method's own lattice constants, in a uniform background charge. Since one k-point can distort a defect in the small supercell, r²SCAN relaxed it there with 3 symmetric ones, and the force that one alone then leaves was taken out of the other two methods' relaxations. Its distances and stretching constants are given for the large supercell in r²SCAN, and for the small one in the other two.", "In each of those, force constants were calculated for the first neighbours of the vacant site, and for any far-moved or spin-bearing atoms and their neighbours, by moves of ±0.02 Å, with symmetry used for equivalent atoms. In r²SCAN's small supercell that was done for the nearest 17 atoms, out to about the second neighbours, and every method takes the outer ones' part from there. HSE06 and PBEsol take the change from the small supercell to the large one from r²SCAN. Further out, to about 10 Å, the change in the force constants comes from the defect's strain and the pure crystal's third-order constants.", "Each phonon's rate of scattering is the T-matrix's, which holds to all orders for one defect in an endless crystal (after Mingo and others, 2010). It's averaged over the defect's orientations, multiplied by the concentration, and added to the phonon's other rates. A rate that is given for a frequency is a weighted mean over the phonons within about 12% of it, each scaled to it as the fourth power (or within about 20% and as the square, for the pure crystal's). So near a sharp resonance it can be far from the rate at that very frequency. Mass and bonds interfere, so their separate parts don't add up to the whole. A resonance here is a frequency at which one scattering channel's phase shift rises through an odd multiple of π/2, where that channel scatters as strongly as it can. It may be sharp or very broad, and is counted only if the shift goes on by at least 0.1π before it falls back. The shifts are found with the crystal's spectrum smoothed over about 0.2% of its highest frequency, so a resonance that needs a sharper feature of that spectrum, such as a flat band's edge, isn't counted. In 200 tests on coarser grids of frequencies and wavevectors, 96% gave the same result within 3%. In the others the lowest resonance moved by up to 60%, or was found on only one grid.", "The pure crystal was relaxed in each method, at 0 K and with no thermal expansion. HSE06's was relaxed in r²SCAN with the hybrid's change in the forces and stress added, as found in a supercell of 72 atoms.", "Its harmonic force constants come from moving each atom by ±0.02 Å, in r²SCAN in a supercell of 192 atoms. HSE06's and PBEsol's are those, plus the method's own difference from r²SCAN in 72 atoms. Each supercell has one k-point, away from Γ, and a cutoff of 420 eV. The dipoles' long-range part has VASP's Born charges in PBEsol, and the electronic permittivity in HSE06 from our DFT code. It's multiplied by 1.08 in HSE06 and 0.89 in PBEsol, as fitted to their distant force constants.", "Its third- and fourth-order constants were fitted to the forces in small, randomly shaken supercells, in r²SCAN and in PBEsol. HSE06 has no fit of its own. It takes r²SCAN's, with the third order multiplied by 1.02, the ratio of the two methods' cubic forces in one shaken supercell.", "The conductivity is the lattice's alone, with three-phonon, four-phonon and natural isotope scattering, and is a mean over directions unless one is named. Relaxation times were summed over a mesh of 10,625 wavevectors, except in the three lowest branches, which our own script summed over 6,000 distinct ones that crowd towards Γ. There the three- and four-phonon rates are interpolated, with the three-phonon ones near Γ calculated on meshes two and four times as fine. For longer waves than were calculated, both are taken to fall as the square of the frequency. What the full solution of the Boltzmann equation adds to the relaxation times' result was taken from a mesh of 2,025 wavevectors, and the tunnelling between branches was added."], "known_error": "This method missed our pass mark against measurements at 300 K. For 11 impurities that give few free carriers, r²SCAN's added thermal resistivity is typically off by a factor of 1.6, either way, where the mark was 1.5. The worst three are off by 2.5 to 3, and the conductivity itself typically by 22%. Of 21 pairs of their samples that differ clearly, 15 are in the right order. A twelfth impurity gave no result. It's much worse for dopants that give free carriers. For five in Si, 3C-SiC and GaN, the measured added resistivity is typically four times r²SCAN's, and can be far more, probably because the carriers' own scattering is left out. So these values aren't those of a crystal with that many free carriers. The change in the force constants is cut off beyond the nearest atoms, in every method alike. Against r²SCAN's own forces for a frozen sound wave, on ten dopants, that put the bonds' part of the scattering off by about 10% in the middle of the acoustic band, and by a typical factor of 1.5 (2.7 at worst) at the lowest frequencies tested, either way. Against published calculations of 12 defects, r²SCAN's added resistivity is within 40% for nine. For three shallow dopants it's about two to four times smaller than theirs, which we haven't explained."}, "results": {"r²SCAN": {"mean_conductivity_at_300_K_without_free_carriers_W_per_m_K": {"pure": 114, "1e17 per cm³": 113, "1e18 per cm³": 108, "1e19 per cm³": 82.5, "1e20 per cm³": 37.3, "1e21 per cm³": 12.2}, "defects_per_cm3_that_lower_it_by": {"a tenth": 2.3e+18, "half": 3.6e+19}, "with_1e20_defects_per_cm3": {"fall_at_300_K_percent": 67, "added_thermal_resistivity_at_300_K_m_K_per_kW": 18, "other_conductivities_W_per_m_K": {"across c, at 300 K": {"pure": 111, "with_defects": 36.6}, "along c, at 300 K": {"pure": 120, "with_defects": 38.7}, "at 200 K": {"pure": 196, "with_defects": 48.6}, "at 400 K": {"pure": 78.2, "with_defects": 30.7}, "at 600 K": {"pure": 46.4, "with_defects": 22.9}, "with boundaries that limit free paths to 20 nm, at 300 K": {"pure": 12.7, "with_defects": 9.16}, "with boundaries that limit free paths to 100 nm, at 300 K": {"pure": 35.3, "with_defects": 17.0}, "with boundaries that limit free paths to 1000 nm, at 300 K": {"pure": 80.0, "with_defects": 25.5}}, "below_which_half_of_the_heat_is_carried_by_relaxation_times_at_300_K": {"frequency_THz": {"pure": 2.7}, "free_path_nm": {"pure": 260}}, "mean_scattering_rates_of_phonons_at_300_K_per_ns": {"0.5 THz": {"by_the_defects": 0.049, "in_the_pure_crystal": 1.4}, "1 THz": {"by_the_defects": 1.4, "in_the_pure_crystal": 3.0}, "1.5 THz": {"by_the_defects": 100, "in_the_pure_crystal": 5.3}, "2 THz": {"by_the_defects": 79, "in_the_pure_crystal": 11}, "3 THz": {"by_the_defects": 56, "in_the_pure_crystal": 38}, "4 THz": {"by_the_defects": 62, "in_the_pure_crystal": 25}}}, "lowest_resonance": {"frequency_THz": 1.5}, "the_neighbours_of_the_empty_site": [{"to": "3 In", "distance_Å": 2.14}, {"to": "1 In", "distance_Å": 2.19}], "N's_neighbours_in_the_pure_crystal": [{"to": "3 In", "distance_Å": 2.16, "stretching_constant_eV_per_Å2": 7.0}, {"to": "1 In", "distance_Å": 2.17, "stretching_constant_eV_per_Å2": 6.5}]}, "HSE06": {"mean_conductivity_at_300_K_without_free_carriers_W_per_m_K": {"pure": 128, "1e17 per cm³": 127, "1e18 per cm³": 121, "1e19 per cm³": 92.1, "1e20 per cm³": 41.6, "1e21 per cm³": 14.1}, "defects_per_cm3_that_lower_it_by": {"a tenth": 2.3e+18, "half": 3.5e+19}, "with_1e20_defects_per_cm3": {"fall_at_300_K_percent": 67, "added_thermal_resistivity_at_300_K_m_K_per_kW": 16, "other_conductivities_W_per_m_K": {"across c, at 300 K": {"pure": 126, "with_defects": 41.3}, "along c, at 300 K": {"pure": 132, "with_defects": 42.4}, "at 200 K": {"pure": 221, "with_defects": 54.8}, "at 400 K": {"pure": 87.6, "with_defects": 34.2}, "at 600 K": {"pure": 52.0, "with_defects": 25.5}, "with boundaries that limit free paths to 20 nm, at 300 K": {"pure": 13.3, "with_defects": 9.58}, "with boundaries that limit free paths to 100 nm, at 300 K": {"pure": 37.6, "with_defects": 17.9}, "with boundaries that limit free paths to 1000 nm, at 300 K": {"pure": 87.7, "with_defects": 27.3}}, "below_which_half_of_the_heat_is_carried_by_relaxation_times_at_300_K": {"frequency_THz": {"pure": 2.8}, "free_path_nm": {"pure": 280}}, "mean_scattering_rates_of_phonons_at_300_K_per_ns": {"0.5 THz": {"by_the_defects": 0.04, "in_the_pure_crystal": 1.1}, "1 THz": {"by_the_defects": 1.1, "in_the_pure_crystal": 2.6}, "1.5 THz": {"by_the_defects": 88, "in_the_pure_crystal": 4.8}, "2 THz": {"by_the_defects": 110, "in_the_pure_crystal": 9.6}, "3 THz": {"by_the_defects": 52, "in_the_pure_crystal": 38}, "4 THz": {"by_the_defects": 61, "in_the_pure_crystal": 25}}}, "lowest_resonance": {"frequency_THz": 1.5}, "the_neighbours_of_the_empty_site": [{"to": "3 In", "distance_Å": 2.16}, {"to": "1 In", "distance_Å": 2.21}], "N's_neighbours_in_the_pure_crystal": [{"to": "4 In", "distance_Å": 2.16, "stretching_constant_eV_per_Å2": 6.9}]}, "PBEsol": {"mean_conductivity_at_300_K_without_free_carriers_W_per_m_K": {"pure": 109, "1e17 per cm³": 108, "1e18 per cm³": 103, "1e19 per cm³": 78.8, "1e20 per cm³": 36.0, "1e21 per cm³": 11.8}, "defects_per_cm3_that_lower_it_by": {"a tenth": 2.3e+18, "half": 3.6e+19}, "with_1e20_defects_per_cm3": {"fall_at_300_K_percent": 67, "added_thermal_resistivity_at_300_K_m_K_per_kW": 19, "other_conductivities_W_per_m_K": {"across c, at 300 K": {"pure": 106, "with_defects": 35.3}, "along c, at 300 K": {"pure": 115, "with_defects": 37.5}, "at 200 K": {"pure": 188, "with_defects": 47.2}, "at 400 K": {"pure": 74.4, "with_defects": 29.5}, "at 600 K": {"pure": 43.9, "with_defects": 21.9}, "with boundaries that limit free paths to 20 nm, at 300 K": {"pure": 12.3, "with_defects": 8.85}, "with boundaries that limit free paths to 100 nm, at 300 K": {"pure": 33.9, "with_defects": 16.4}, "with boundaries that limit free paths to 1000 nm, at 300 K": {"pure": 76.4, "with_defects": 24.6}}, "below_which_half_of_the_heat_is_carried_by_relaxation_times_at_300_K": {"frequency_THz": {"pure": 2.6}, "free_path_nm": {"pure": 280}}, "mean_scattering_rates_of_phonons_at_300_K_per_ns": {"0.5 THz": {"by_the_defects": 0.053, "in_the_pure_crystal": 1.4}, "1 THz": {"by_the_defects": 1.5, "in_the_pure_crystal": 3.1}, "1.5 THz": {"by_the_defects": 95, "in_the_pure_crystal": 5.5}, "2 THz": {"by_the_defects": 72, "in_the_pure_crystal": 11}, "3 THz": {"by_the_defects": 57, "in_the_pure_crystal": 37}, "4 THz": {"by_the_defects": 59, "in_the_pure_crystal": 23}}}, "lowest_resonance": {"frequency_THz": 1.5}, "the_neighbours_of_the_empty_site": [{"to": "3 In", "distance_Å": 2.14}, {"to": "1 In", "distance_Å": 2.16}], "N's_neighbours_in_the_pure_crystal": [{"to": "4 In", "distance_Å": 2.16, "stretching_constant_eV_per_Å2": 6.8}]}}, "agreement": "At 300 K, 1e20 of these defects per cm³ lower the mean conductivity by 67% in r²SCAN, 67% in HSE06 and 67% in PBEsol. So the methods agree closely on the added resistivity, whose largest value is 1.15 times the smallest. The lowest resonance is at 1.5 THz in r²SCAN, 1.5 THz in HSE06 and 1.5 THz in PBEsol.", "structure": {"host": {"cell_in_Å": {"r²SCAN": {"a": 3.552, "c": 5.729}, "HSE06": {"a": 3.541, "c": 5.712}, "PBEsol": {"a": 3.538, "c": 5.716}}, "sites_in_r²SCAN": [["In", "2b", 0.3333, 0.6667, -0.0022], ["N", "2b", 0.3333, 0.6667, 0.3772]], "starting_structure": "a measured one from the Crystallography Open Database"}, "nearby_atoms_in_r²SCAN_in_Å_from_the_empty_site_with_x_along_a_and_y_in_the_plane_of_a_and_b": [["In", 1.76, -1.02, 0.69], ["In", -1.75, -1.01, 0.68], ["In", 0.0, 2.03, 0.69], ["In", 0.0, 0.0, -2.19], ["N", 1.76, -1.02, 2.84], ["N", 1.77, -1.02, -2.84], ["N", 0.0, 2.04, 2.85], ["N", 0.0, 2.04, -2.84], ["N", -1.76, -1.02, 2.84], ["N", -1.77, -1.02, -2.84], ["N", -1.76, 3.06, 0.0], ["N", 1.76, -3.06, 0.0], ["N", 3.53, 0.0, 0.0], ["N", 1.77, 3.05, 0.0], ["N", -3.53, 0.0, 0.0], ["N", -1.76, -3.06, 0.0], ["In", 0.0, 0.0, 3.59]]}, "notes": {"on all the methods": ["These values are for this defect alone, spread at random, with no clusters or precipitates. The higher concentrations may be far more than the crystal can dissolve.", "A charged defect comes with free carriers or with other defects that balance its charge, and their own scattering is left out, as is any heat that carriers conduct. For a shallow dopant, the free carriers can scatter more than the dopant does.", "The charge's pull on the ions is included only within the supercell. In 16 tests in r²SCAN, carrying it on to 11 Å by Coulomb's law typically raised the added resistivity by about 10% (from −4 to +21%), so it's probably a little low here, unless other charges screen that pull. The rates at the lowest frequencies typically rose by half, and at most nearly threefold, while some others fell. In 56 more tests it moved the lowest resonance by over 10% in about a tenth, and at most by a factor of two.", "Spin–orbit coupling is left out.", "In r²SCAN, the added resistivity at 1e20 per cm³ changes by 2.4% without the finest mesh of wavevectors, by relaxation times, and by 1.1% if the second neighbours' own force constants come from the strain alone.", "The pure crystal's band gap closes, or nearly so, at Γ in PBEsol. The supercells' k-points avoid Γ, and have a gap.", "The pure crystal's own force constants and scattering rates were calculated once beforehand, in 780 core-hours, which the runs below leave out.", "VASP prints its BRMIX warning once in a charged cell's first, rough run, since that starts from neutral atoms' density. That one is harmless."]}, "run_times": ["r²SCAN relaxation in VASP, 5 runs (71 to 191 atoms): 371 to 2,885 s each on 32 vCPUs (AMD EPYC, Intel Xeon).", "r²SCAN relaxation in VASP (71 atoms): 202 s on 16 vCPUs (AMD EPYC).", "r²SCAN force constants in VASP, 2 runs (71 atoms): 2,159 to 3,255 s each on 16 vCPUs (AMD EPYC).", "the change in the force constants, and the supercell's stability, 4 runs: 1 to 3 s each on 4 vCPUs (AMD EPYC, Intel Xeon).", "r²SCAN force constants in VASP, 2 runs (191 atoms): 4,820 to 4,955 s each on 32 vCPUs (AMD EPYC).", "the change in the force constants, matched between the supercells, 3 runs: 1 to 2 s each on 4 vCPUs (Intel Xeon).", "the T-matrix, and the Boltzmann equation in phono3py, 3 runs: 161 to 201 s each on 16 vCPUs (Intel Xeon).", "the scattering's phase shifts, for any resonances, 3 runs: 54 to 76 s each on 16 vCPUs (AMD EPYC, Intel Xeon).", "HSE06 relaxation in VASP (71 atoms): 860 s on 32 vCPUs (Intel Xeon).", "HSE06 force constants in VASP, 2 runs (71 atoms): 1,971 to 2,440 s each on 32 vCPUs (AMD EPYC).", "PBEsol relaxation in VASP (71 atoms): 186 s on 16 vCPUs (Intel Xeon).", "PBEsol force constants in VASP (71 atoms): 669 s on 16 vCPUs (Intel Xeon)."]}